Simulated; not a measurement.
{"formula": "Ag2ZnSnS4", "space_group": "I-42m", "property": "surface energy and band edges", "of": {"face": "(1 0 1)", "termination": "half a plane of Zn, with S at 0.65 Å beneath it as cut"}, "method": {"name": "r²SCAN on a slab, with HSE06 for the band edges that are marked so", "program": "dft", "known_error": "In our tests on ten faces, ionisation energies were on average 0.4 eV off in HSE06 and 0.8 in r²SCAN, and up to 1.1 and 1.7 too low (MgO), and seven faces' affinities 0.3 and 0.4 eV off on average, and up to 0.9 and 1.2; the surface energy is untested."}, "notes": ["The cut leaves half of one plane on each side, and a face that ends in a whole plane can have very different values.", "The cut breaks 5.5 Ag–S (2.55 Å) and 5.5 Zn–S (2.35 Å) bonds per nm², for the two new faces together.", "The slab is bare and stoichiometric. A learned potential (PET-OMat) chose its cut and starting positions, from which r²SCAN relaxed it, with its middle held. A reconstruction may have been missed.", "The values leave out spin–orbit coupling.", "The remaining notes are on the crystal's structure and ground state.", "A real form can lie above another if it is made at high pressure or temperature. DFT can also misrank two forms, as r²SCAN puts rutile above anatase, and hcp Co above bcc.", "r²SCAN puts Cu's and Ag's filled d levels too high, so such a compound's gap is typically 0.6 to 1.1 eV too narrow, and can close."], "caution": "Some of these results are doubtful; see the notes after them.", "values": {"surface_energy_J_per_m2": 0.54, "ionisation_energy_eV": 5.72, "electron_affinity_eV": 5.04, "ionisation_energy_hse06_eV": 6.18, "electron_affinity_hse06_eV": 4.83, "gap_at_face_eV": 0.67, "tensile_surface_stress_averaged_over_directions_N_per_m": -0.2, "outer_atoms_move_out_from_slab_middle_A": {"Zn": -1.19}}, "structure": {"cell": {"a": 5.48, "c": 12.211}, "sites": [["Ag", "4d", 0, 0.5, 0.25], ["Zn", "2a", 0, 0, 0], ["Sn", "2b", 0, 0, 0.5], ["S", "8i", 0.2443, 0.2443, 0.1145]], "relaxed_in": "r²SCAN", "starting_structure": "a calculated one from the Materials Project", "slab": {"atoms": 80, "thickness_A": 25.0, "surface_cell": {"a": 5.48, "b": 13.38, "gamma": 90.0}}}, "ground_state": {"method": "r²SCAN", "program": "dft", "energy_above_hull_meV_per_atom": 20, "magnetic_order": "none"}, "notes_on_the_results": {"notes": ["Relaxing moves Zn atoms by up to 1.2 Å, so the values are of a face that has rearranged, and may no longer end as it was cut.", "Another cut of this face gives 0.47 J/m², as the mean of its two sides.", "Another cut of this face gives 0.57 J/m², as the mean of its two sides.", "The remaining notes are on the crystal's structure and ground state.", "The crystal lies 20 meV per atom above another structure of this formula, one from Alexandria in space group I-4."]}, "run_times": {"this_property": ["The learned potential PET-OMat, first guess at the structure, which DFT may not use (8 atoms): 8 s on 4 vCPUs (Intel Xeon).", "The learned potential PET-OMat, screening and relaxations of candidate slabs, 3 runs (at most 128 atoms): from 31 s (1 face) to 3.1 min (13 faces) on 16 vCPUs (Intel Xeon), summing to 4.3 min.", "r²SCAN relaxation in a fixed cell, 10 runs (cell with vacuum): from 76 s (24 atoms, 20 k-points, 7 steps) to 1.8 h (80 atoms, 12 k-points, 28 steps) on 16 vCPUs (AMD EPYC), summing to 2.7 h.", "r²SCAN single point, 14 runs: from 26 s (48 atoms, 6 k-points, cell with vacuum) to 6.0 min (80 atoms, 12 k-points, cell with vacuum) on 16 vCPUs (AMD EPYC), summing to 26 min.", "r²SCAN single point, 9 runs: from 9 s (8 atoms, 6×6×6 k-mesh) to 1.8 min (24 atoms, 16 k-points, cell with vacuum) on 4 vCPUs, summing to 5.3 min.", "r²SCAN single point (80 atoms, 48 k-points, cell with vacuum): 5.7 min on 32 vCPUs (AMD EPYC).", "r²SCAN single point with band energies, 5 runs (cell with vacuum): from 2.5 min (32 atoms, 36 k-points, bands at 28 k-points) to 20 min (80 atoms, 12 k-points, bands at 17 k-points) on 16 vCPUs, summing to 42 min.", "r²SCAN single point with band energies, 2 runs (8 atoms, bands at 1 k-point): 5 s (75 k-points) and 7 s (147 k-points) on 4 vCPUs (AMD EPYC).", "HSE06 single point with band energies (8 atoms, 75 k-points, bands at 1 k-point): 45 s on 16 vCPUs (Intel Xeon).", "HSE06 single point, 5 runs (cell with vacuum): from 3.8 min (24 atoms, 9 k-points) to 4.0 h (48 atoms, 6 k-points) on 16 vCPUs, summing to 4.9 h.", "Together these used 144 vCPU-hours.", "These runs were for 5 cuts of its faces together."]}}